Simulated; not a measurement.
{"formula": "YNiC2", "space_group": "Amm2", "property": "the elastic constants, and the bulk, shear and Young's moduli, in a hybrid", "method": {"name": "small strains in a hybrid, starting from the crystal as relaxed in PBE0", "program": "dft", "run_in": "PBE0", "as_run": ["The DFT code strained the relaxed crystal in PBE0. Its stresses are corrected for a coarse k-mesh by runs of r²SCAN. r²SCAN has next to no gap there, so a second coarse mesh checks that correction. With unscreened exchange a metal's shear constants may be further off."], "by_quantity": ["bulk modulus: PBE0, Hill's mean"], "in_general": "The crystal is strained slightly along each independent direction, in the hybrid that relaxed it and its own magnetic order. Each cell's atoms are relaxed on a coarse k-mesh, and r²SCAN's change of stress on a fine one corrects for that, except in a magnetic or correlated insulator, or where a strain nearly closes r²SCAN's gap. The moduli are Hill's means at 0 K. The DFT code relaxes the crystal and each strained cell's atoms, and gives the stresses. Our own scripts combine them and fit the constants.", "caveats": ["Those differ slightly, which adds to the error of any difference between the runs, and can by itself fail a check."]}, "caution": "Some of these results are doubtful; see the notes after them.", "values": {"bulk_modulus_in_GPa": 168, "shear_modulus_in_GPa": 110, "Young's_modulus_in_GPa": 271}, "structure": {"cell": {"a": 3.586, "b": 4.468, "c": 5.994}, "sites": [["Y", "2a", 0, 0, 0], ["Ni", "2b", 0.5, 0, 0.3934], ["C", "4e", 0.5, 0.152, 0.6998]], "relaxed_in": "PBE0", "starting_structure": "a calculated one from the Materials Project"}, "notes_on_the_results": {"notes": ["The DFT code strained the relaxed crystal in PBE0. Its stresses are corrected for a coarse k-mesh by runs of r²SCAN. r²SCAN has next to no gap there, so a second coarse mesh checks that correction. With unscreened exchange a metal's shear constants may be further off.", "Elastic constants in GPa (atoms relaxed under strains of about 2%, x along a and y in the plane of a and b): C₁₁ = 233, C₁₂ = 70.6, C₁₃ = 65.2, C₂₂ = 396, C₂₃ = 164, C₃₃ = 359, C₄₄ = 154, C₅₅ = 92.7, C₆₆ = 90.1.", "A polycrystal, by Hill's mean: bulk modulus 168 GPa, shear modulus 110 GPa, Young's modulus 271 GPa, Poisson's ratio 0.23.", "With 756 k-points on the coarse mesh in place of 729, the bulk and shear moduli are 167 and 110 GPa, and single strains' stiffnesses move by up to 3%.", "Held at PBE0's lattice and not its own, and with its atoms relaxed, r²SCAN gives a bulk modulus of 172 GPa and a shear modulus of 107 GPa."], "on_the_method": {"caveats": ["With 756 k-points on the coarse mesh in place of 729, the bulk and shear moduli are 167 and 110 GPa, and single strains' stiffnesses move by up to 3%."]}}, "run_times": {"this_calculation": ["r²SCAN relaxation in a fixed cell for the elastic constants, 7 runs (4 atoms, 8,400 k-points): from 58 s to 5.6 min (both of those: 6 steps) on 16 vCPUs, summing to 24 min.", "PBE0 relaxation in a fixed cell for the elastic constants, 6 runs (4 atoms, 9×9×9 k-mesh): from 2.6 min to 8.3 min (both of those: 5 steps) on 16 vCPUs, summing to 29 min.", "r²SCAN single point for the elastic constants, 12 runs (4 atoms): from 15 s (9×9×9 k-mesh) to 19 s (756 k-points) on 4 vCPUs (Intel Xeon), summing to 3.4 min.", "r²SCAN single point for the elastic constants, 6 runs (4 atoms, 8,400 k-points): 19 to 50 s each on 16 vCPUs, summing to 3.5 min.", "PBE0 single point for the elastic constants, 6 runs (4 atoms, 756 k-points): 67 s to 2.8 min each on 16 vCPUs, summing to 9.0 min.", "Together these used 18 vCPU-hours."]}}